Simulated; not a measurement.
{"formula": "Ba2ScAlS5", "space_group": "Cmc2_1", "property": "band gap", "method": {"name": "HSE06, without phonons or spin–orbit coupling, but for the values that name the coupling", "program": "dft", "known_error": "In our tests on 150 semiconductors to which it gave 1 to 4 eV, HSE06 missed the measured gap by 0.3 eV on average, and was up to about 1 eV too narrow in ionic ones."}, "notes": ["HSE06's band edges were sought on its k-mesh, at points where the ground state's bands lie at or near their edges, and where its own levels pointed to a narrower gap. So a place that symmetry doesn't fix is usually taken from those bands, and is only rough.", "Coordinates of k are in the reciprocal axes of the conventional cell."], "values": {"band_gap_eV": 2.9, "gap_type": "indirect", "valence_top_at": "Γ", "conduction_bottom_at": "zone-boundary point k = (0, 1, 0)", "least_direct_gap_eV": 3.03, "least_direct_gap_at": "near k = (0, 0.67, 0)", "band_gap_with_spin_orbit_eV": 2.87}, "structure": {"cell": {"a": 3.941, "b": 17.802, "c": 12.74}, "sites": [["Ba", "4a", 0, 0.119, 0], ["Ba", "4a", 0, 0.1318, 0.3665], ["Sc", "4a", 0, 0.2084, 0.6605], ["Al", "4a", 0, 0.438, 0.2506], ["S", "4a", 0, 0.0507, 0.654], ["S", "4a", 0, 0.2945, 0.0309], ["S", "4a", 0, 0.3148, 0.3021], ["S", "4a", 0, 0.3452, 0.6802], ["S", "4a", 0, 0.4995, 0.4004]], "relaxed_in": "r²SCAN+rVV10", "starting_structure": "a calculated one from the Alexandria database"}, "ground_state": {"method": "r²SCAN+rVV10", "program": "dft", "energy_above_hull_meV_per_atom": 21, "band_gap_eV": 2.25, "magnetic_order": "none"}, "notes_on_the_results": {"notes": ["The gap with spin–orbit coupling is HSE06's, less the 0.03 eV that the coupling takes from the gap in r²SCAN on this structure."]}, "run_times": {"this_property": ["HSE06 single point with band energies (18 atoms, 24 k-points, bands at 3 k-points): 43 s on 16 vCPUs (AMD EPYC).", "r²SCAN single point (18 atoms, 24 k-points): 16 s on 4 vCPUs (AMD EPYC).", "r²SCAN single point (18 atoms, 120 k-points): 14 s on 16 vCPUs (AMD EPYC).", "r²SCAN single point with band energies (18 atoms, 24 k-points, bands at 48 k-points): 16 s on 16 vCPUs (AMD EPYC).", "r²SCAN single point with band energies (18 atoms, 24 k-points, bands at 16 k-points): 30 s on 4 vCPUs (AMD EPYC).", "r²SCAN+SOC single point with band energies (18 atoms, 24 k-points, with a search for the band edges over many further k-points): 99 s on 16 vCPUs (AMD EPYC).", "Together these used 49 vCPU-minutes.", "Of these, the runs added for a study of the band edges with spin–orbit coupling (methods run: r²SCAN, r²SCAN+SOC) used 37 vCPU-minutes.", "A calculation may also rest on runs that weren't added for it."]}}